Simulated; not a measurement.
{"formula": "NaAlCrF6", "space_group": "Imma", "property": "relaxed structure and formation energy", "method": {"name": "r²SCAN+U (U = 1 eV on Cr)", "program": "dft", "known_error": "On oxides and halides with a U in our tests, it missed measured formation enthalpies by 0.03 eV per atom and volumes by 1% on average. Its competing phases and elements may have used any of our builds. Put on one zero, their energies agreed within 0.13 meV per atom in nine of ten, but about one magnetic run in fifty ended in another state."}, "notes": ["The hull is built from a list of measured and predicted phases of these elements, in the same method. Most of those were relaxed by a learned potential and then loosely by DFT, which in a few left the potential's cell as it was.", "The energies of the metals with a U, and of O₂, F₂ and Cl₂, each have a shift that is fitted to measured formation enthalpies.", "In our tests on fluorides of Cr and Co, the method favoured the metal's higher valence by about 0.2 eV per metal atom, which bears on the energy above the hull.", "A label such as F1 counts that element's sites, in the structure's order.", "The formation energy is relative to bcc Na, fcc Al, Cr's fitted energy and F₂'s fitted energy.", "Our list of phases has no other structure of this formula, so none was compared.", "In our tests on five chlorides and bromides, the gap in r²SCAN with a U was up to 1.5 eV too narrow. We have tested no fluoride, whose gap may be several eV too narrow.", "r²SCAN+U can choose the wrong magnetic order, or give one to a crystal that really has none."], "caution": "Some of these results are doubtful; see the notes after them.", "structure": {"cell": {"a": 6.903, "b": 6.735, "c": 9.8}, "sites": [["Na", "4e", 0, 0.25, 0.5543], ["Cr", "4a", 0, 0, 0], ["Al", "4c", 0.25, 0.25, 0.25], ["F", "4e", 0, 0.25, 0.2046], ["F", "4e", 0, 0.25, 0.9025], ["F", "16j", 0.2834, 0.0643, 0.1208]], "relaxed_in": "r²SCAN+U (U = 1 eV on Cr)", "before_relaxation": {"source": "a guess, made by putting other elements into a known structure and scaling its cell", "space_group": "Imma", "cell": {"a": 7.123, "b": 7.172, "c": 10.124}, "sites": [["Na", "4e", 0, 0.25, 0.6321], ["Cr", "4a", 0, 0, 0], ["Al", "4c", 0.25, 0.25, 0.25], ["F", "4e", 0, 0.25, 0.3011], ["F", "4e", 0, 0.25, 0.9117], ["F", "16j", 0.21, 0.0682, 0.1283]]}}, "values": {"formation_energy_eV_per_atom": -3.235, "energy_above_hull_meV_per_atom": 89, "band_gap_eV": 2.13, "gap_is_direct": true, "least_direct_gap_eV": 2.13, "density_g_per_cm3": 3.15, "volume_Å3_per_atom": 12.66, "magnetic_order": "ferromagnetic", "kind_of_order_is_decided_in_this_method": false, "net_moment_μB_per_formula_unit": 4.0, "dimensions_of_bonding": 3, "is_polar": false, "nearest_neighbours_Å": {"Al–F": 1.78, "Cr–F": 1.94, "Na–F": 2.6}, "neighbours": {"Na": "8 F (4 at 2.60 and 4 at 2.67 Å)", "Cr": "8 F (2 at 1.94, 4 at 2.33 and 2 at 2.62 Å, the nearest two 180° apart)", "Al": "6 F (2 at 1.78 and 4 at 1.79 Å) [AlF₆ octahedron]", "F1": "2 Al at 1.78 Å (151° apart) and 2 Cr at 2.62 Å", "F2": "2 Cr at 1.94 Å (121° apart)", "F3": "1 Al at 1.79 Å, 1 Cr at 2.33 Å and 2 Na at 2.60 and 2.67 Å"}, "shortest_distances_of_other_pairs_Å": {"Cr–Cr": 3.37, "Cr–Al": 3.44, "Na–Al": 3.45, "Al–Al": 3.45, "Na–Na": 3.53, "Na–Cr": 3.88}, "lowest_mixture_of_other_formulas": [{"formula": "NaCrF4", "space_group": "P2_1/c", "share_of_atoms": 0.444, "formation_energy_eV_per_atom": -3.074, "structure_is_from": "the Materials Project"}, {"formula": "AlF3", "space_group": "R-3c", "share_of_atoms": 0.356, "formation_energy_eV_per_atom": -3.886, "structure_is_from": "the Materials Project"}, {"formula": "Na5Al3F14", "space_group": "P4/mnc", "share_of_atoms": 0.163, "formation_energy_eV_per_atom": -3.534, "structure_is_from": "the Materials Project"}, {"formula": "Cr", "share_of_atoms": 0.037}], "energy_above_that_mixture_meV_per_atom": 89}, "notes_on_the_results": {"notes": ["DFT reaches this structure both by itself and after a learned potential has taken the relaxation's first steps. No distortion of lower symmetry was looked for, except any that an order of spins or orbitals brings, so the crystal may be unstable against one.", "Another state ties with parallel spins, which are shown by convention.", "The crystal's relaxation moved far from the starting structure.", "Through its 8 F, Na shares faces with 2 Na, edges with 4 Cr and 2 Al, and corners with 4 Al. Through its 8 F, Cr shares edges with 4 Na, 2 Cr and 4 Al. Through its 6 F, Al shares edges with 2 Na and 4 Cr, and corners with 4 Na and 2 Al (Al–F–Al 151°).", "The lowest calculated mixture of competing phases rests on the fitted energy of Cr, with which that metal's compounds are usually off by 0.1 eV for each of its atoms, and seldom by over 0.3. Alloys and other metal-rich compounds of Cr are left out in r²SCAN+U, and one of them might lower the mixture.", "The magnetic order is undecided, since the lowest states are too close to rank with confidence.", "The gap depends on the order: in r²SCAN+U and on the same k-points, another state, with opposed spins and no net moment, has a gap that is 0.13 eV wider.", "Occupations of the d shells' natural orbitals, out of 1 for each spin, with U = 1 eV on Cr: Cr, majority 0.99 × 2, 0.98 × 2, 0.16 and minority 0.12, 0.05, 0.04 × 2, 0.03.", "The electrons with a U may settle in several states, and this is the lowest that a search found in this cell.", "The band gap is direct, at Γ. Both edges of the gap belong to the majority spin. The valence bands are as high at the zone-boundary point k = (0, 0, 1), to within 0.01 eV. Here k is in the reciprocal axes of the conventional cell."]}, "run_times": {"relaxation_and_ground_state": ["The learned potential PET-OMat, first guess at the structure, which DFT may not use (18 atoms): 9 s on 4 vCPUs (Intel Xeon).", "r²SCAN+U single point, 10 runs (18 atoms, spin-polarised): from 8 s (3×3×3 k-mesh, light settings) to 23 s (48 k-points) on 4 vCPUs (Intel Xeon), summing to 3.1 min.", "r²SCAN+U single point, 9 runs (spin-polarised): from 10 s (36 atoms, 24 k-points, light settings) to 30 s (36 atoms, 108 k-points) on 16 vCPUs (Intel Xeon), summing to 2.5 min.", "r²SCAN+U search for the lowest filling of the orbitals, 3 runs (18 atoms, spin-polarised, light settings): from 8 s (16 k-points) to 72 s (2×2×2 k-mesh) on 4 vCPUs (Intel Xeon), summing to 95 s.", "r²SCAN+U relaxation, 3 runs (18 atoms, spin-polarised): from 14 s (3×3×3 k-mesh, 2 steps) to 29 s (72 k-points, 11 steps) on 16 vCPUs (Intel Xeon), summing to 67 s.", "r²SCAN+U single point with band energies, 2 runs (18 atoms, 6×6×6 k-mesh, spin-polarised): 19 s (bands at 8 k-points) and 27 s (bands at 52 k-points) on 16 vCPUs (Intel Xeon).", "Together these used 90 vCPU-minutes."]}}